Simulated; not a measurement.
{"formula": "CsHS2O6F2", "space_group": "C2/c", "property": "large polarons", "method": {"name": "r²SCAN, by Fröhlich's model and Feynman's solution of it, from the band masses, the Born charges and the vibrations at Γ", "program": "dft", "known_error": "In our tests on six simple semiconductors and halides, the electrons' coupling lay within 20% of the value that follows from measurements in five (listed by Devreese, arXiv:cond-mat/0004497) and was half of it in CuCl (whose measured phonon we took from memory), and holes, edges of d or f bands and compounds of Pb, Bi or Po weren't tested."}, "notes": ["The remaining notes are on the crystal's structure and ground state.", "The gap in r²SCAN is typically 20 to 30% too narrow, by our tests."], "caution": "Some of these results are doubtful; see the notes after them.", "values": {"electron_frohlich_coupling": null, "electron_polaron_binding_meV": null, "electron_polaron_mass_m_e": null, "hole_frohlich_coupling": null, "hole_polaron_binding_meV": null, "hole_polaron_mass_m_e": null, "mean_longitudinal_polar_phonon_meV": null}, "structure": {"cell": {"a": 13.642, "b": 7.655, "c": 9.483, "beta": 129.38}, "sites": [["Cs", "4e", 0, 0.1156, 0.25], ["H", "4c", 0.25, 0.25, 0], ["S", "8f", 0.1711, 0.3474, 0.7179], ["O", "8f", 0.0768, 0.2142, 0.6455], ["O", "8f", 0.2193, 0.3853, 0.6245], ["O", "8f", 0.2263, 0.1641, 0.0811], ["F", "8f", 0.1015, 0.4784, 0.2015]], "relaxed_in": "r²SCAN", "starting_structure": "a calculated one from the Materials Project"}, "ground_state": {"method": "r²SCAN", "program": "dft", "energy_above_hull_meV_per_atom": 0, "magnetic_order": "none"}, "notes_on_the_results": {"notes": ["A vibration at Γ is imaginary, at 303i cm⁻¹, so the crystal would distort. That vibration's kinetic energy is 51% H, 29% S and 14% O. The model can't be solved with that vibration. ε∞, which doesn't depend on the vibrations, is 2.11."]}, "run_times": {"this_property": ["r²SCAN DFPT Γ-point phonons, permittivity and Born charges with their ground state (24 atoms, 3×3×3 k-mesh, further k-points of its own for the field's response): 45 s on 16 vCPUs (AMD EPYC).", "r²SCAN single point with band energies, 4 runs (24 atoms, 3×3×3 k-mesh): from 9 s (bands at 30 k-points) to 16 s (bands at 105 k-points) on 16 vCPUs (AMD EPYC), summing to 49 s.", "Together these used 25 vCPU-minutes."]}}